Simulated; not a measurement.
{"formula": "Co2SiO4", "space_group": "Pnma", "property": "the elastic constants, and the bulk, shear and Young's moduli", "method": {"name": "small strains, starting from the crystal as relaxed in PBE", "program": "our DFT code", "run_in": "PBE", "as_run": ["Our DFT code strained the relaxed crystal, in PBE."], "in_general": "The cell is strained slightly along each independent direction, its atoms are relaxed, and the elastic constants are read from the stresses, in the ground state's own method and magnetic order. The moduli are Hill's means for a dense polycrystal at 0 K. They say how a perfect crystal gives at first, and nothing of when it yields or breaks. Our DFT code, VASP or ABINIT gives the forces and stresses, and our own scripts fit the constants to them. Outside our DFT code they also relax the atoms, and they correct VASP's stress for its cutoff."}, "notes": ["Our DFT code strained the relaxed crystal, in PBE."], "caution": "Some of these results are doubtful; see the notes after them.", "structure": {"cell": {"a": 10.194, "b": 5.993, "c": 4.853}, "sites": [["Co", "4a", 0, 0, 0], ["Co", "4c", 0.2288, 0.25, 0.4958], ["Si", "4c", 0.407, 0.25, 0.9262], ["O", "4c", 0.0578, 0.25, 0.7122], ["O", "4c", 0.4071, 0.25, 0.2652], ["O", "8d", 0.1621, 0.53, 0.2785]], "relaxed_in": "PBE", "starting_structure": "a measured one from the Crystallography Open Database"}, "values": {"bulk_modulus_in_GPa": null, "shear_modulus_in_GPa": null, "Young's_modulus_in_GPa": null}, "notes_on_the_results": {"notes": ["Stiffness: no reliable result. A strained cell lies 2.9 meV per atom lower than it would if its stress were linear in the strain, so the stresses give no reliable elastic constants. That can happen where a strain lets an open shell's orbitals or spins settle into another state, or where the crystal is near an instability.", "A linear fit to the stresses all the same gives, in GPa, C₁₁ = 124, C₁₂ = 85.3, C₁₃ = 128, C₂₂ = 183, C₂₃ = 96.9, C₃₃ = 268, C₄₄ = 61.1, C₅₅ = 57.6, C₆₆ = 24.5 (atoms relaxed under strains of about 1%, x along a and y in the plane of a and b). Hill's mean of those gives a bulk modulus of 123 GPa and a shear modulus of 41.3 GPa. These numbers may be far off, and don't count as results."]}, "run_times": {"this_calculation": ["Our DFT code, PBE relaxation in a fixed cell for the elastic constants, 6 runs (28 atoms, 720 k-points, spin-polarised): from 4.6 min (3 steps) to 2.3 h (11 steps) on 16 vCPUs, summing to 5.2 h.", "Our DFT code, PBE relaxation in a fixed cell for the elastic constants (28 atoms, 720 k-points, spin-polarised, 6 steps): 20 min on 32 vCPUs (Intel Xeon).", "Our DFT code, PBE relaxation in a fixed cell for the elastic constants, with its SCF unconverged (28 atoms, 720 k-points, spin-polarised): 47 min on 16 vCPUs (Intel Xeon).", "Our DFT code, PBE single point for the elastic constants (28 atoms, 720 k-points, spin-polarised): 2.3 min on 16 vCPUs (AMD EPYC).", "Together these used 108 vCPU-hours."]}}